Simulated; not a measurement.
{"material": "amorphous Zn₆₈Zr₂₁Ga₁₁ oxide", "family": "amorphous oxide semiconductors", "design": {"base": "Zn", "second": "Ga", "second_percent": 11, "third": "Zr", "third_percent": 21, "fourth": null, "fourth_percent": 0}, "nominal_atomic_percent": {"Ga": 4.86, "O": 55.85, "Zn": 30.02, "Zr": 9.27}, "method": "One cell of this glass, which learned potentials quenched from the melt and DFT then relaxed. One cell's values scatter about the glass's. Springs kept the hot anions from pairing. So fast a quench leaves more disorder than a real glass has, and the composition may really crystallise or unmix. VASP then calculated the cells in r²SCAN+rVV10 at one k-point, without spin. A cell counts as relaxed if no force is over 0.15 eV/Å. A learned potential proposes how the ions follow a strain or a field, and directions in which it slides are pinned. That can leave one cell's modulus a fifth too high. The moduli are Voigt's averages, an upper bound. Neighbours are counted within 1.32 times the cation's usual distance to its three nearest anions, and their means are over the cations. The mean bond length averages each kind of bond's median. The formation energy is from the elements' crystals and molecules, whose runs had their own cutoff and k-meshes, with no correction. The electrons' responses are plain r²SCAN's. ε∞ is from our DFT code, by perturbation theory on a 3×3×3 mesh, with the cells as VASP had relaxed them. The ions' part of κ is VASP's, with Born charges from a finite field at one k-point. The spectrum is VASP's, of independent electrons on a 3×3×3 mesh, with the empty bands raised by HSE06's shift. Tauc's line is fitted where α is 30,000 to 200,000 per cm, and no gap is given where it ends well below the cells' lowest transitions. The index is at 633 nm, from our DFT code's ε∞, with that spectrum's dispersion.", "check_against_measurements": {"summary": "Against measurements on dense films and bulk glasses of oxides and oxynitrides, this method's mean error, and its root-mean-square error in a change, were: density 1% low and 5% (45 cases); Young's modulus 18% low and 21% (29 cases); index 1% high and 3% (34 cases); dielectric constant κ 3% low and 37% (76 cases); Tauc gap 13% low and 23% (31 cases, and 1 with no value). Over amorphous materials of all sorts, they were 1% high and 2% for 50 bond lengths, and 1% high and 13% for 53 coordination numbers. No formation energy or thermal conductivity was compared. Those cases had ε∞ from VASP's finite field at one k-point, so the index and κ with our DFT code's ε∞ haven't been compared with measurements.", "properties": {"density": {"bar": "met", "least_change_taken_as_resolved": "12%"}, "Young's modulus": {"bar": "missed, with an error in a change of 21% (23% among films), against a bar of 11% and 64% for predicting no change", "least_change_taken_as_resolved": "26%"}, "refractive index": {"bar": "missed, with an error in a change of 4.1% among films, against a bar of 3.5% and 19% for predicting no change", "least_change_taken_as_resolved": "7%"}, "dielectric constant κ": {"bar": "missed, with an error in a change of 37% (45% among films), against a bar of 15% and 90% for predicting no change", "least_change_taken_as_resolved": "57%"}, "mean bond length": {"bar": "missed, with an error in a change of 2.7% among films, against a bar of 2% and 22% for predicting no change", "least_change_taken_as_resolved": "4%"}, "mean coordination number": {"bar": "missed, with an error in a change of 13% (15% among films), against a bar of 10% and 69% for predicting no change", "least_change_taken_as_resolved": "17%"}}}, "atoms_in_the_cell": {"Ga": 6, "O": 58, "Zn": 31, "Zr": 9}, "density_g_per_cm3": 5.458, "youngs_modulus_gpa": 95.176, "mean_coordination": 4.674, "mean_bond_length_angstrom": 2.004, "formation_energy_ev_per_atom": -2.136, "static_dielectric_constant": 17.267, "refractive_index": 2.067, "bulk_modulus_gpa": 106.582, "shear_modulus_gpa": 35.22, "electronic_dielectric_constant": 4.117, "hse06_gap_between_levels_at_gamma_ev": 3.244, "failures": [], "structure_from_the_learned_potential": {"cubic_cell_side_angstrom": 10.883, "positions_angstrom": {"Ga": [[10.538, 2.06, 5.009], [7.195, 3.244, 4.996], [9.703, 10.299, 3.326], [2.117, 9.505, 3.452], [0.8, 2.99, 0.708], [4.135, 8.839, 6.165]], "O": [[9.927, 7.997, 8.406], [3.558, 5.919, 1.53], [9.51, 2.809, 9.456], [4.81, 2.309, 2.372], [1.496, 6.39, 10.339], [3.616, 10.769, 7.03], [1.819, 7.427, 7.872], [1.764, 10.192, 8.731], [9.3, 6.889, 0.272], [10.663, 6.986, 5.457], [1.553, 3.716, 10.084], [6.041, 7.268, 3.845], [4.164, 1.262, 4.854], [6.277, 7.377, 1.114], [2.952, 4.138, 4.395], [10.786, 3.801, 4.396], [4.7, 8.666, 8.102], [4.381, 3.535, 10.173], [9.673, 1.153, 3.714], [1.416, 1.419, 5.079], [5.222, 0.817, 8.69], [8.822, 6.217, 3.201], [5.887, 10.044, 10.752], [3.333, 8.588, 2.399], [0.124, 9.819, 6.385], [8.432, 4.413, 5.845], [1.901, 1.954, 7.944], [8.628, 9.182, 4.371], [7.482, 1.689, 0.661], [8.542, 0.218, 9.503], [2.371, 0.274, 2.665], [7.227, 8.006, 9.1], [10.186, 4.043, 1.179], [2.203, 3.122, 1.911], [4.561, 3.032, 6.908], [2.851, 4.889, 7.643], [2.533, 9.172, 5.237], [7.637, 3.764, 3.297], [10.571, 4.699, 7.715], [7.231, 2.221, 7.555], [9.026, 10.092, 1.55], [5.711, 9.68, 5.752], [7.751, 7.26, 6.241], [4.716, 6.188, 9.616], [5.878, 10.233, 2.686], [7.656, 5.04, 8.894], [6.775, 1.507, 5.096], [0.247, 1.275, 0.594], [5.918, 4.66, 5.185], [0.873, 9.024, 0.307], [4.102, 6.889, 6.093], [3.652, 8.695, 10.548], [0.292, 9.115, 3.26], [3.357, 0.517, 0.111], [0.93, 6.328, 2.327], [10.025, 1.963, 6.799], [8.136, 9.904, 7.143], [7.095, 4.564, 0.684]], "Zn": [[9.514, 4.201, 3.019], [1.566, 10.803, 0.733], [1.293, 8.012, 6.174], [6.5, 3.094, 1.856], [5.968, 4.706, 9.948], [8.658, 0.814, 7.534], [7.81, 6.262, 1.447], [6.649, 9.135, 4.125], [0.909, 8.454, 9.264], [1.185, 5.629, 8.525], [8.681, 9.321, 9.084], [0.062, 5.817, 0.629], [8.59, 3.536, 0.069], [6.684, 0.908, 9.868], [3.155, 5.138, 10.643], [5.647, 0.995, 3.588], [8.701, 6.638, 9.217], [9.355, 0.918, 0.211], [3.657, 6.813, 8.104], [7.16, 10.496, 1.29], [4.772, 7.098, 2.425], [3.822, 2.326, 0.686], [4.3, 10.042, 1.366], [6.59, 8.601, 7.255], [3.33, 3.14, 8.554], [10.572, 7.189, 3.482], [0.408, 2.904, 8.631], [9.999, 8.595, 0.839], [2.29, 7.599, 0.935], [2.325, 5.036, 2.75], [10.529, 5.055, 5.811]], "Zr": [[5.33, 1.228, 6.653], [7.356, 6.088, 4.698], [3.735, 10.32, 9.2], [8.613, 3.675, 7.816], [2.798, 2.047, 3.696], [1.65, 0.301, 6.883], [5.571, 7.96, 10.275], [4.003, 4.804, 5.942], [9.401, 8.629, 6.234]]}}, "structure_relaxed_by_dft": {"cubic_cell_side_angstrom": 10.847, "positions_angstrom": {"Ga": [[10.478, 2.059, 4.974], [7.158, 3.24, 4.926], [9.618, 10.29, 3.302], [2.092, 9.485, 3.449], [0.805, 2.966, 0.666], [4.129, 8.839, 6.153]], "O": [[9.896, 7.959, 8.371], [3.588, 5.857, 1.578], [9.524, 2.782, 9.437], [4.786, 2.313, 2.396], [1.55, 6.276, 10.358], [3.662, 10.674, 7.018], [1.806, 7.403, 7.89], [1.757, 10.209, 8.702], [9.271, 6.868, 0.255], [10.658, 6.958, 5.438], [1.594, 3.597, 9.98], [6.02, 7.247, 3.883], [4.111, 1.264, 4.875], [6.27, 7.422, 1.17], [2.903, 4.107, 4.405], [10.769, 3.795, 4.364], [4.713, 8.619, 8.108], [4.402, 3.514, 10.151], [9.516, 1.179, 3.721], [1.358, 1.347, 4.986], [5.103, 0.93, 8.704], [8.808, 6.213, 3.187], [5.836, 10.042, 10.617], [3.313, 8.529, 2.438], [0.113, 9.787, 6.382], [8.404, 4.353, 5.831], [1.945, 1.949, 7.757], [8.599, 9.124, 4.357], [7.433, 1.725, 0.613], [8.54, 0.202, 9.474], [2.428, 0.262, 2.629], [7.21, 7.915, 9.085], [10.171, 4.044, 1.153], [2.196, 3.122, 1.893], [4.605, 3.062, 6.889], [2.864, 4.883, 7.644], [2.489, 9.213, 5.255], [7.612, 3.793, 3.247], [10.536, 4.674, 7.695], [7.216, 2.114, 7.659], [8.939, 10.07, 1.53], [5.718, 9.649, 5.719], [7.752, 7.187, 6.258], [4.712, 6.175, 9.622], [5.847, 10.215, 2.641], [7.637, 4.984, 8.846], [6.741, 1.513, 5.109], [0.224, 1.251, 0.702], [5.884, 4.66, 5.145], [0.849, 8.966, 0.295], [4.008, 6.9, 6.06], [3.626, 8.666, 10.555], [0.266, 9.133, 3.227], [3.321, 0.522, 0.11], [0.945, 6.353, 2.341], [9.979, 1.981, 6.779], [8.092, 9.837, 7.129], [7.076, 4.587, 0.667]], "Zn": [[9.5, 4.213, 2.986], [1.543, 10.742, 0.709], [1.356, 7.906, 6.147], [6.448, 3.12, 1.82], [5.961, 4.689, 9.883], [8.693, 0.748, 7.497], [7.783, 6.272, 1.448], [6.633, 9.117, 4.077], [0.884, 8.49, 9.209], [1.186, 5.582, 8.541], [8.608, 9.259, 9.078], [0.061, 5.827, 0.656], [8.57, 3.561, 0.053], [6.699, 1.038, 9.709], [3.205, 5.101, 10.643], [5.601, 0.973, 3.608], [8.699, 6.57, 9.154], [9.32, 0.941, 0.202], [3.643, 6.801, 8.121], [7.081, 10.535, 1.196], [4.761, 7.068, 2.463], [3.809, 2.313, 0.689], [4.231, 10.027, 1.398], [6.562, 8.52, 7.232], [3.335, 3.1, 8.538], [10.522, 7.217, 3.465], [0.441, 2.828, 8.519], [9.919, 8.594, 0.81], [2.294, 7.558, 0.945], [2.295, 5.02, 2.764], [10.512, 5.033, 5.797]], "Zr": [[5.309, 1.23, 6.656], [7.346, 6.06, 4.685], [3.746, 10.296, 9.189], [8.598, 3.609, 7.788], [2.776, 2.049, 3.67], [1.693, 0.239, 6.781], [5.565, 7.955, 10.273], [3.973, 4.803, 5.925], [9.383, 8.58, 6.229]]}}, "run_times": ["r²SCAN response to a field in our DFT code, 4 runs (97 to 104 atoms): 25 to 31 s each on one H100."]}